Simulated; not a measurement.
{"formula": "Pd12CuIn3", "space_group": "P4/mmm", "property": "electric field gradients and quadrupole couplings", "method": {"name": "r²SCAN", "program": "our DFT code", "known_error": "In our tests on 74 crystals, 83 quadrupole couplings of various elements lay typically 10% from the measured ones, and within 25% four times in five, though small ones can be far off."}, "notes": ["The gradients are for atoms at rest. Vzz is the tensor's principal value of largest size. A coupling is the size of eQVzz/h, for the isotope's tabulated quadrupole moment Q (Stone, IAEA, INDC(NDS)-0833, 2021). A site's number counts its element's sites in the structure's order.", "Spin–orbit coupling is left out, which can move the gradients at and beside In. In our tests it moved some heavy elements' by next to nothing, and Bi's in Bi₂Se₃ by over half."], "caution": "Some of these results are doubtful; see the notes after them.", "structure": {"cell": {"a": 4.002, "c": 15.508}, "sites": [["Pd", "1a", 0, 0, 0], ["Pd", "1b", 0, 0, 0.5], ["Pd", "2g", 0, 0, 0.2424], ["Pd", "4i", 0, 0.5, 0.1163], ["Pd", "4i", 0, 0.5, 0.3712], ["Cu", "1c", 0.5, 0.5, 0], ["In", "1d", 0.5, 0.5, 0.5], ["In", "2h", 0.5, 0.5, 0.244]], "relaxed_in": "r²SCAN", "starting_structure": "a calculated one from the Alexandria database"}, "values": {"sites": {"Pd1": {"Vzz_1e21_V_per_m2": 2.32, "asymmetry": 0.0, "isotope": "105Pd", "quadrupole_coupling_size_MHz": 37.0, "highest_NQR_line_MHz": 11.1}, "Pd2": {"Vzz_1e21_V_per_m2": -4.71, "asymmetry": 0.0, "isotope": "105Pd", "quadrupole_coupling_size_MHz": 75.2, "highest_NQR_line_MHz": 22.6}, "Pd3": {"Vzz_1e21_V_per_m2": -3.57, "asymmetry": 0.0, "isotope": "105Pd", "quadrupole_coupling_size_MHz": 57.0, "highest_NQR_line_MHz": 17.1}, "Pd4": {"Vzz_1e21_V_per_m2": 2.64, "asymmetry": 0.57, "isotope": "105Pd", "quadrupole_coupling_size_MHz": 42.1, "highest_NQR_line_MHz": 12.0}, "Pd5": {"Vzz_1e21_V_per_m2": -4.71, "asymmetry": 0.1, "isotope": "105Pd", "quadrupole_coupling_size_MHz": 75.1, "highest_NQR_line_MHz": 22.5}, "Cu": {"Vzz_1e21_V_per_m2": 0.2, "asymmetry": 0.0, "Vzz_axis": "along c", "isotope": "63Cu", "quadrupole_coupling_size_MHz": 1.04, "highest_NQR_line_MHz": 0.522}, "In1": {"Vzz_1e21_V_per_m2": null}, "In2": {"Vzz_1e21_V_per_m2": -0.48, "asymmetry": 0.0, "isotope": "115In", "quadrupole_coupling_size_MHz": 8.95, "highest_NQR_line_MHz": 1.49}}}, "ground_state": {"method": "r²SCAN", "program": "our DFT code", "energy_above_hull_meV_per_atom": 34, "magnetic_order": "none"}, "notes_on_the_results": {"notes": ["In 10²¹ V/m², Vzz comes out as +0.21 (asymmetry 0.00) at In1. That isn't given as a value, since it changes much with the k-points.", "At Cu, a coarser mesh of k-points changes the gradient by 10%.", "By Löwdin's projections, Cu's d orbitals hold 9.75 electrons, and dxy + dx²−y² − (dxz + dyz)/2 − dz² is 0.00, with z along the axis of Vzz. These counts move charge from anions to cations, so they compare only between sites with like neighbours, and to about 0.03 electron. A positive imbalance makes Vzz more positive, but uneven p orbitals, which aren't counted, often outweigh it.", "The gradient at Pd1, Pd2, Pd3, Pd4 and Pd5 is what is left of large parts that cancel. In our repeats of gradients over 0.3 × 10²¹ V/m² that passed our other checks, our DFT code's and VASP's sizes differed by over a quarter at 3 of 36 sites of Pd and 12 of 55 of Pt.", "At Pd1, Pd2, Pd3, Pd4, Pd5 and In2, a coarser mesh of k-points may change the gradient by up to a quarter, or by 0.04 × 10²¹ V/m² where it is small."]}, "run_times": {"this_property": ["Our DFT code, r²SCAN single point with electric field gradients (16 atoms, 726 k-points): 33 s on 16 vCPUs (Intel Xeon).", "Our DFT code, r²SCAN single point with electric field gradients (16 atoms, 392 k-points): 80 s on 4 vCPUs (Intel Xeon).", "Our DFT code, r²SCAN single point (16 atoms, 864 k-points): 88 s on 16 vCPUs (Intel Xeon).", "Together these used 38 vCPU-minutes."]}}